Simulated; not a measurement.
{"formula": "La3TiAs5", "space_group": "P6_3/mcm", "property": "Raman spectrum", "method": {"name": "harmonic modes at Γ, from force constants by perturbation theory in r²SCAN", "program": "The DFT code, with our own scripts for the modes and their symmetries", "known_error": "In our tests on 8 metals, half of 23 measured Raman lines were met within 2.1%, but three were 13 to 15% off; none of those crystals had an imaginary mode at Γ."}, "notes": ["Only a few kinds of bond are examined in naming a mode's motion, so it may also stretch others.", "The lines' areas aren't calculated.", "The k-points can move a metal's low modes far: in our tests a denser mesh raised one by half in one metal, and made a large imaginary one real in another."], "caution": "Some of these results are doubtful; see the notes after them.", "structure": {"cell": {"a": 9.021, "c": 5.969}, "sites": [["La", "6g", 0.3802, 0, 0.25], ["Ti", "2b", 0, 0, 0], ["As", "4d", "1/3", "2/3", 0], ["As", "6g", 0.7593, 0, 0.25]], "relaxed_in": "r²SCAN", "starting_structure": "a calculated one from the Open Quantum Materials Database"}, "values": {"lines_allowed_by_symmetry": 10, "strongest_line_cm-1": null, "strongest_line_percent_of_area": null, "strongest_line_efficiency_1e-9_per_cm_per_sr": null, "total_efficiency_1e-9_per_cm_per_sr": null, "lines": [{"frequency_cm-1": 86, "symmetry": "E2g", "kinetic_energy_and_motion": "La 87%"}, {"frequency_cm-1": 97, "symmetry": "E2g", "kinetic_energy_and_motion": "La 63%, As 37%"}, {"frequency_cm-1": 108, "symmetry": "E1g", "kinetic_energy_and_motion": "La 74%, As 26%"}, {"frequency_cm-1": 132, "symmetry": "A1g", "kinetic_energy_and_motion": "La 100%"}, {"frequency_cm-1": 135, "symmetry": "E1g", "kinetic_energy_and_motion": "As 91%"}, {"frequency_cm-1": 143, "symmetry": "E2g", "kinetic_energy_and_motion": "As 74%, La 26%"}, {"frequency_cm-1": 161, "symmetry": "E1g", "kinetic_energy_and_motion": "As 83%, La 17%"}, {"frequency_cm-1": 161, "symmetry": "E2g", "kinetic_energy_and_motion": "As 94%"}, {"frequency_cm-1": 189, "symmetry": "A1g", "kinetic_energy_and_motion": "As 100%; stretches Ti–As"}, {"frequency_cm-1": 193, "symmetry": "E2g", "kinetic_energy_and_motion": "As 82%, La 18%"}], "optical_modes_by_where_symmetry_allows_them": {"Raman": "2A1g + 3E1g + 5E2g", "infrared": "3A2u + 5E1u", "neither Raman nor infrared": "3A2g + B1g + 4B1u + 2B2g + 2B2u + 4E2u"}}, "ground_state": {"method": "r²SCAN", "program": "dft", "energy_above_hull_meV_per_atom": 23, "magnetic_order": "none"}, "notes_on_the_results": {"notes": ["In r²SCAN the crystal has no gap, so any laser would be in resonance.", "An imaginary frequency means that in r²SCAN the crystal would distort along that vibration. Moving the atoms along the vibration at 42i cm⁻¹ would lower the space group to P6_3/m.", "An imaginary mode, A2g at 42i cm⁻¹, isn't Raman-active, and so isn't among the lines.", "Its harmonic spectrum, by frozen waves, has a mode of 66i cm⁻¹ at Γ, so the crystal may distort at 0 K, and all of this is for the undistorted structure."]}, "run_times": {"this_property": ["r²SCAN DFPT Γ-point phonons with their ground state (18 atoms, 324 k-points): 77 min on 16 vCPUs (AMD EPYC)."]}}